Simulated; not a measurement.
{"formula": "SrB2S4", "space_group": "P2_1/c", "property": "point defect", "of": {"defect": "Co on Sr's site"}, "method": {"name": "r²SCAN supercell at one k-point, searched from several starting structures in PBEsol, corrected for its size, and set against HSE06's band edges", "program": "VASP 6.6.1, with our DFT code for the band edges and the permittivity, and pydefect 0.10.1 for the correction", "known_error": "Twenty-nine levels of Ti to Cu, nearly all in tetrahedral semiconductors, were 0.2 eV from measured ones on average, but both in gaps of over 3.5 eV were 0.8 too high; formation energies were 0.5 eV off for Schottky and Frenkel pairs, nearly all in halides, and a like calculation of neutral oxygen vacancies was 0.8 eV off."}, "notes": ["Charges from +3 to −3 were calculated, in a supercell of 84 atoms whose images lie 10.3 Å apart. There, at one mean-value k-point, away from Γ, VASP relaxed 39 defect structures with PBEsol, and then, with r²SCAN, the best at each charge that the defect held. A relaxation stops, often at its first step in the second functional, once it is predicted to gain under 4 meV more in the first or 8 meV in the second, and that gain is counted. One that runs out of steps may have up to 50 meV left. The size correction (after Kumagai and Oba) uses a static permittivity of 8.4 to 10.9 by axis.", "Only the nearest neighbours are listed, so longer bonds may be left out.", "The remaining notes are on the crystal's structure and ground state.", "The gap in r²SCAN is typically 20 to 30% too narrow, by our tests."], "caution": "Some of these results are doubtful; see the notes after them.", "values": {"stable_charges": null, "transition_levels": null, "formation_energy_with_fermi_level_at_valence_band_top_eV": null, "formation_energy_with_fermi_level_in_mid_gap_eV": null}, "structure": {"cell": {"a": 6.512, "b": 14.204, "c": 6.12, "beta": 109.98}, "sites": [["Sr", "4e", 0.1889, 0.1032, 0.3043], ["B", "4e", 0.2709, 0.7278, 0.8202], ["B", "4e", 0.4657, 0.5839, 0.5689], ["S", "4e", 0.0857, 0.7389, 0.0062], ["S", "4e", 0.2673, 0.0075, 0.8563], ["S", "4e", 0.3708, 0.5998, 0.8301], ["S", "4e", 0.4724, 0.1957, 0.0609]], "relaxed_in": "r²SCAN", "starting_structure": "a measured one from the Crystallography Open Database"}, "ground_state": {"method": "r²SCAN", "program": "our DFT code", "energy_above_hull_meV_per_atom": 0, "magnetic_order": "none"}, "notes_on_the_results": {"notes": ["The band edges are HSE06's, by our DFT code, 3.8 eV apart. Aligned by the mean electrostatic potential, HSE06's valence-band top lies 0.42 eV below r²SCAN's, and its conduction-band bottom 0.27 eV above r²SCAN's, whose gap is 3.13 eV with the supercell's settings. Unless it is said below, a deep level stays put while those edges move, so its depth changes by that edge's shift.", "The defect's levels aren't settled, since at a charge of −3 the whole cell rearranged. Started from the same rearrangement, the perfect supercell gains nothing that matters in PBEsol, so the rearrangement is the defect's own, and reaches too far for this cell.", "The study goes on without counting those runs of the defect, so none of the numbers below is settled. As the Fermi level rises through the gap, the defect's charge goes from 0 to −1. (0/−1) lies 1.66 eV above the valence-band top and 2.17 eV below the conduction-band bottom.", "At a charge of 0, with three unpaired electrons and 88% of the atoms' spin on one Co, it has 5 S at 2.29 to 3.02 Å, where Sr had 9 S at 2.97 to 3.51 Å (of which 4 S are now 3.92 to 4.50 Å away), and lies 1.4 Å off the site. At a charge of −1, with two unpaired electrons and 95% of the atoms' spin on one Co, it has 5 S at 2.30 to 2.97 Å, where Sr had 9 S at 2.97 to 3.51 Å (of which 4 S are now 3.95 to 4.48 Å away), and lies 1.4 Å off the site.", "Formation energy, not settled: 0.80 eV with the Fermi level in mid-gap (1.05 eV at the valence-band top and −1.11 eV at the conduction-band bottom), under the conditions of growth that favour the defect most, with chemical potentials, counted from the elements at 0 K, of −0.49 eV for Co and −4.63 eV for Sr, in equilibrium with solid B₂S₃ from our own calculations, solid BS from our own calculations and solid Co₃S₄ from the Materials Project. Where the energy is below zero, the defect would form until it had moved the Fermi level.", "At a charge of 0 the defect can capture an electron from the conduction-band bottom, which frees 2.17 eV. Its luminescence isn't settled, since its levels aren't, so these numbers are only for information. The atoms then move, by 2.2 amu^½ Å in mass-weighted distance, and give 0.30 eV to phonons, so the emission peaks at 1.87 eV. Of that relaxation, 0.16 eV is the correction for the cell's size, mostly for the ions' polarisation beyond it. The motion and its forces are only those within the cell. By the forces that set off that motion, the phonons' mean energy is 55 meV, and so the Huang–Rhys factor is 5.4. That makes the band 0.30 eV wide at half its height in the cold, and 0.34 eV at 300 K. The two states' parabolas cross 2.9 eV up, which is the classical barrier to capture without light. Any error in HSE06's gap passes into these energies.", "At a charge of −1 and −3 at least one starting structure didn't settle, or rearranged the whole cell, and is left out. Where Co has a partly filled d or f shell, its levels are less sure, since r²SCAN misplaces such a shell."]}, "run_times": {"this_property": ["Our DFT code, r²SCAN single point (28 atoms, 20 k-points): 17 s on 4 vCPUs (AMD EPYC).", "Our DFT code, HSE06 single point with band energies (28 atoms, 12 k-points, bands at 1 k-point): 1.8 min on 16 vCPUs (AMD EPYC).", "Our DFT code, r²SCAN single point with band energies (28 atoms, 40 k-points, bands at 4 k-points): 12 s on 16 vCPUs (AMD EPYC).", "Our DFT code, r²SCAN DFPT Γ-point phonons, permittivity and Born charges with their ground state (28 atoms, 20 k-points, 80-point k-mesh for the density and further k-points of its own for the field's response): 2.5 min on 16 vCPUs (AMD EPYC).", "pydefect, finite-size charge corrections, 42 runs: 2 to 4 s each on 4 vCPUs, summing to 1.9 min.", "Its runs, timed or not, include those on the perfect crystal, and any on an element, but not those behind its hull of competing phases."]}}